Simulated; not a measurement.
{"formula": "La3Pd2Zn2Si4", "space_group": "Immm", "property": "relaxed structure and formation energy", "method": {"name": "r²SCAN", "program": "dft", "known_error": "On alloys and other crystals with few anions or none in our tests, it missed measured formation enthalpies by 0.05 eV per atom and volumes by 1.5% on average. Its competing phases and elements may have used any of our builds. Put on one zero, their energies agreed within 0.13 meV per atom in nine of ten, but about one magnetic run in fifty ended in another state."}, "notes": ["A learned potential took the relaxation's first steps, and DFT finished it. No distortion of lower symmetry was looked for, except any that an order of spins or orbitals brings, so the crystal may be unstable against one.", "The hull is built from a list of measured and predicted phases of these elements, in the same method. Most of those were relaxed by a learned potential and then loosely by DFT, which in a few left the potential's cell as it was.", "In our tests the cohesive energies of 22 transition metals missed by 0.4 eV per atom on average, and a compound carries its elements' errors in proportion.", "The states at the Fermi level are averaged over about 0.1 eV.", "A label such as La1 counts that element's sites, in the structure's order.", "Our list of phases has no other structure of this formula, so none was compared."], "structure": {"cell": {"a": 4.227, "b": 4.266, "c": 25.154}, "sites": [["La", "2a", 0, 0, 0], ["La", "4j", 0.5, 0, 0.3525], ["Pd", "4j", 0.5, 0, 0.0958], ["Zn", "4i", 0, 0, 0.2498], ["Si", "4i", 0, 0, 0.4521], ["Si", "4j", 0.5, 0, 0.1925]], "relaxed_in": "r²SCAN", "before_relaxation": {"source": "a calculated one from the Open Quantum Materials Database", "space_group": "Immm", "cell": {"a": 4.2, "b": 4.29, "c": 25.283}, "sites": [["La", "2a", 0, 0, 0], ["La", "4j", 0.5, 0, 0.3526], ["Pd", "4j", 0.5, 0, 0.0953], ["Zn", "4i", 0, 0, 0.2499], ["Si", "4i", 0, 0, 0.4525], ["Si", "4j", 0.5, 0, 0.1919]]}}, "values": {"formation_energy_eV_per_atom": -0.829, "energy_above_hull_meV_per_atom": 22, "cohesive_energy_eV_per_atom": 4.61, "band_gap_eV": 0.0, "states_at_fermi_level_per_eV_per_atom": 0.41, "unenhanced_sommerfeld_coefficient_mJ_per_K2_per_mol_of_atoms": 0.96, "density_g_per_cm3": 6.39, "volume_Å3_per_atom": 20.62, "magnetic_order": "none", "dimensions_of_bonding": 3, "is_polar": false, "nearest_neighbours_Å": {"Si–Si": 2.41, "Pd–Si": 2.43, "Zn–Si": 2.56, "La–Pd": 3.2, "La–Si": 3.21}, "neighbours": {"La1": "4 Pd at 3.20 Å and 8 Si at 3.24 Å", "La2": "6 Si (4 at 3.21 and 2 at 3.28 Å), 4 Pd at 3.27 Å and 4 Zn at 3.34 Å", "Pd": "3 Si (1 at 2.43 and 2 at 2.45 Å) and 6 La (2 at 3.20 and 4 at 3.27 Å)", "Zn": "4 Si (2 at 2.56 and 2 at 2.58 Å), 4 Zn at 3.00 Å and 4 La at 3.34 Å", "Si1": "1 Si at 2.41 Å, 2 Pd at 2.45 Å and 6 La (4 at 3.24 and 2 at 3.28 Å)", "Si2": "1 Pd at 2.43 Å, 4 Zn (2 at 2.56 and 2 at 2.58 Å) and 4 La at 3.21 Å"}, "lowest_mixture_of_other_formulas": [{"formula": "La2PdSi3", "space_group": "P6/mmm", "share_of_atoms": 0.727, "formation_energy_eV_per_atom": -0.984, "structure_is_by_analogy": true}, {"formula": "LaPd2Zn9", "space_group": "I4_1/amd", "share_of_atoms": 0.182, "formation_energy_eV_per_atom": -0.424, "structure_is_from": "Alexandria"}, {"formula": "LaPd2Zn3", "space_group": "P6/mmm", "share_of_atoms": 0.091, "formation_energy_eV_per_atom": -0.64, "structure_is_by_analogy": true}], "energy_above_that_mixture_meV_per_atom": 22}, "notes_on_the_results": {"notes": ["The formation energy is relative to double hcp La, fcc Pd (ferromagnetic in r²SCAN, unlike the real metal; the moments lower that metal by about 10 meV per Pd atom), hcp Zn and diamond Si.", "No lower state came from starting with parallel or opposed spins."]}, "run_times": {"relaxation_and_ground_state": ["The learned potential PET-MAD, first guess at the structure, which DFT may not use (11 atoms): 12 s on 4 vCPUs (AMD EPYC).", "r²SCAN single point, 8 runs (11 atoms): from 10 s (144 k-points, light settings) to 27 s (400 k-points) on 4 vCPUs (AMD EPYC), summing to 2.5 min.", "r²SCAN single point, 4 runs (22 atoms, spin-polarised, light settings): from 17 s to 20 s (both of those: 100 k-points) on 16 vCPUs (AMD EPYC), summing to 75 s.", "r²SCAN relaxation (11 atoms, 200 k-points, 5 steps): 9 s on 16 vCPUs (AMD EPYC).", "r²SCAN single point with band energies (11 atoms, 200 k-points, bands at 174 k-points): 11 s on 16 vCPUs (AMD EPYC).", "Together these used 36 vCPU-minutes."]}}